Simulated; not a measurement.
{"formula": "Mg5HfPt6", "space_group": "Cmmm", "property": "orbital make-up of the electronic states", "method": {"name": "r²SCAN, with Löwdin's projections of the states", "program": "our DFT code", "known_error": "In our tests on 61 crystals, our DFT code and VASP agreed within 0.05 eV on a centre and 1 point on a share nine times in ten, but another choice of orbitals often changes a share by 10 to 60% of itself, and typically moves a centre by 0.1 eV, or by 0.3 for an early metal's d and 0.7 for a metal's p."}, "notes": ["Our DFT code projects the states on free atoms' orbitals, made orthogonal by Löwdin's method, and our own script averages over energy, so counts and shares are approximate.", "A shell's centre is the mean energy of the middle 80% of its filled states, over all its element's atoms, and its marks are the means around their 10% and 90% points. Its count includes its share of the bonds, so a formally empty shell has one too.", "Energies are from the Fermi level, and states are counted down to −12 eV, or −17 for Hf 5d. A shell may have gaps between its marks, so its centre is a mean and needn't be a level. Weight in a distant band can pull a mark far out, and the centre too.", "Densities of states are of both spins, and are converged to about 5%, except beside narrow peaks and in dips. Those at the Fermi level are averaged over about 0.1 eV, so beside a steep edge they take in its tail.", "These states are calculated without spin–orbit coupling, which would split Hf 5d and Pt 5d."], "caution": "Some of these results are doubtful; see the notes after them.", "values": {"filled_shells": {"Hf 5d": {"electrons_per_atom": 3.1, "centre_eV": -3.88, "lower_mark_eV": -6.0, "upper_mark_eV": -0.7}, "Pt 5d": {"electrons_per_atom": 9.2, "centre_eV": -3.78, "lower_mark_eV": -5.4, "upper_mark_eV": -2.3}}, "states_at_the_fermi_level_per_eV_per_atom": 0.23, "mean_states_per_eV_per_atom_in_ranges_from_the_fermi_level": {"−1.5 to 0 eV": 0.26, "−0.3 to 0 eV": 0.22, "0 to 0.3 eV": 0.28, "0 to 1.5 eV": 0.4}, "shares_at_the_fermi_level_percent": {"Pt 5d": 27, "Hf 5d": 17, "the rest": 56}, "states_at_the_fermi_level_per_eV_per_atom_of_its_element": {"Hf 5d": 0.48, "Pt 5d": 0.12}}, "structure": {"cell": {"a": 4.247, "b": 12.647, "c": 7.137}, "sites": [["Mg", "2a", 0, 0, 0], ["Mg", "4i", 0, 0.3355, 0], ["Mg", "4j", 0, 0.3276, 0.5], ["Hf", "2d", 0, 0, 0.5], ["Pt", "4l", 0, 0.5, 0.2558], ["Pt", "8n", 0, 0.1666, 0.2483]], "relaxed_in": "r²SCAN", "starting_structure": "a calculated one from the Alexandria database"}, "ground_state": {"method": "r²SCAN", "program": "our DFT code", "energy_above_hull_meV_per_atom": 7, "magnetic_order": "none"}, "notes_on_the_results": {"notes": ["Within 1.5 eV of the Fermi level the density of states, per eV and atom and averaged over about 0.1 eV, is highest (0.47) at +0.45 eV. Within 1.5 eV of the Fermi level it is lowest (0.22) at −0.20 eV.", "The rest of the states lies in shells that aren't named, such as most elements' outer s, or in no orbital, as between the atoms. At the Fermi level it is so large that the named shells are a poor description. Most metals' empty p shells aren't projected on, so their neighbours' counts and shares take in part of that weight.", "The remaining notes are on the crystal's structure and ground state.", "The crystal's relaxation began in space group P2/m with 12 atoms in the primitive cell, and ended within 0.03 Å of the higher symmetry of space group Cmmm.", "Started from a learned potential's guess instead, DFT relaxes the crystal into another form, with space group P2/m and 15.96 Å³ per atom, which is 4 meV per atom lower."]}, "run_times": {"this_property": ["Our DFT code, r²SCAN single point with density of states (12 atoms, 405 k-points, 2,304-point k-mesh for the density of states): 35 s on 16 vCPUs (AMD EPYC)."]}}